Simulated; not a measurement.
{"material": "amorphous C₅₉H₄₁ at 1.718 g/cm³", "nominal_atomic_percent": {"C": 59.0, "H": 41.0}, "how_its_cells_were_made": "Learned potentials (NEPs) cooled 6 melts of about 141 atoms (starting temperature 4000 K) at 8.8 to 35 K/ps, at the stated density. Of several coolings of each, the amorphous one of lowest energy was annealed by the learned potential PET-MAD. The amorphous ones were 5 from NEP89. VASP, in r²SCAN+rVV10 without spin, then relaxed each glass's atoms at 0 K. Springs hindered gas molecules from forming while it was hot. The density is an input. So fast a quench leaves far more dangling bonds than a real film has, and the composition may really crystallise or unmix.", "remarks": ["Some of these results are doubtful; see the notes after them."], "cell": "Number 5 of 5. One cell's values scatter about the glass's.", "atoms_in_the_cell": {"C": 84, "H": 58}, "structure": {"method": "A learned potential's quench, last relaxed in r²SCAN+rVV10 by our DFT code.", "cubic_cell_side_angstrom": 10.105, "positions_angstrom": {"C": [[2.0, 8.05, 3.93], [9.29, 10.02, 7.16], [6.25, 2.02, 9.31], [6.92, 9.38, 0.02], [6.09, 4.08, 3.63], [2.37, 4.01, 6.66], [2.48, 5.47, 6.57], [2.32, 4.61, 4.38], [4.96, 7.59, 3.17], [2.22, 1.83, 3.38], [2.82, 9.77, 1.62], [2.86, 7.17, 8.63], [1.46, 7.33, 2.77], [9.85, 3.74, 1.91], [2.44, 9.99, 5.39], [2.9, 2.96, 2.62], [8.8, 9.48, 8.46], [5.35, 0.73, 5.21], [8.19, 2.1, 7.66], [7.11, 7.82, 0.07], [0.13, 2.57, 1.01], [2.25, 7.24, 5.01], [4.1, 9.65, 7.11], [0.7, 6.07, 0.17], [4.77, 4.04, 9.57], [8.17, 0.89, 3.03], [2.71, 6.8, 7.31], [2.37, 1.63, 7.29], [5.12, 0.27, 6.56], [2.09, 5.5, 0.16], [9.04, 8.7, 3.42], [5.6, 7.97, 2.01], [6.35, 5.26, 7.58], [2.16, 9.51, 4.04], [7.49, 6.72, 5.64], [9.11, 1.28, 6.92], [9.87, 6.26, 1.44], [3.1, 5.97, 9.47], [2.38, 2.98, 7.63], [7.34, 5.6, 6.6], [9.15, 7.19, 3.68], [2.31, 5.8, 5.18], [6.56, 1.19, 4.81], [6.65, 3.95, 7.99], [7.59, 4.77, 1.17], [9.65, 9.08, 6.13], [5.97, 5.39, 2.99], [9.32, 5.14, 5.44], [6.79, 7.99, 6.06], [7.05, 1.77, 3.57], [6.79, 3.03, 3.01], [7.15, 3.35, 1.58], [5.84, 3.29, 8.93], [2.1, 9.35, 0.22], [1.65, 0.37, 9.42], [7.69, 0.09, 9.1], [5.22, 5.91, 8.09], [5.45, 3.83, 4.94], [5.12, 6.31, 3.62], [2.25, 2.2, 4.89], [9.73, 5.03, 9.82], [9.17, 4.89, 1.15], [9.63, 7.7, 6.22], [2.73, 4.28, 3.1], [2.34, 1.22, 5.87], [2.47, 0.62, 8.39], [6.49, 7.15, 1.32], [2.32, 0.31, 2.97], [7.38, 1.4, 8.73], [2.25, 3.53, 5.3], [3.18, 8.56, 9.35], [3.59, 2.75, 1.38], [3.68, 9.78, 8.51], [8.0, 9.51, 3.26], [4.4, 5.32, 9.07], [9.86, 7.06, 7.52], [7.84, 3.45, 7.34], [6.71, 5.82, 1.82], [8.27, 4.6, 6.45], [3.04, 9.09, 6.28], [2.69, 7.78, 6.25], [4.2, 3.78, 0.74], [0.22, 6.81, 2.75], [9.04, 6.73, 5.21]], "H": [[3.51, 1.8, 0.88], [8.91, 6.77, 7.98], [2.44, 3.23, 8.69], [4.53, 0.76, 4.5], [6.93, 8.22, 7.12], [0.71, 6.98, 9.69], [7.82, 2.63, 1.15], [5.71, 1.49, 10.08], [2.19, 4.57, 0.68], [9.16, 7.02, 1.11], [8.32, 1.09, 1.97], [7.15, 9.78, 1.02], [3.04, 5.1, 2.47], [8.98, 5.49, 9.18], [6.19, 3.2, 1.1], [7.39, 0.92, 5.48], [9.53, 1.71, 6.02], [5.14, 4.71, 5.48], [9.63, 9.4, 9.17], [4.45, 0.21, 9.08], [4.36, 8.3, 3.71], [8.48, 8.46, 8.33], [9.48, 2.38, 0.23], [4.58, 6.02, 4.51], [5.86, 9.58, 9.98], [1.06, 2.76, 0.49], [6.13, 3.27, 5.58], [3.72, 0.2, 1.34], [7.32, 4.83, 0.11], [9.21, 4.65, 4.47], [5.0, 6.89, 7.7], [5.72, 7.87, 5.89], [7.01, 6.4, 4.72], [2.11, 7.11, 1.93], [10.01, 9.17, 3.32], [8.16, 7.58, 10.1], [0.26, 1.63, 1.55], [4.57, 3.19, 4.83], [8.28, 6.72, 3.23], [9.69, 9.54, 5.16], [7.12, 8.85, 5.48], [3.19, 8.8, 1.96], [4.0, 8.26, 10.01], [9.12, 1.21, 3.51], [0.31, 6.13, 7.41], [0.23, 4.95, 5.77], [0.65, 4.13, 2.37], [6.98, 9.15, 3.35], [1.14, 2.01, 3.16], [9.22, 3.41, 2.73], [5.44, 8.98, 1.67], [0.32, 7.71, 8.17], [4.15, 4.72, 1.28], [10.1, 4.15, 9.3], [5.87, 0.6, 7.27], [0.73, 0.91, 9.59], [6.65, 7.38, 9.29], [1.26, 8.7, 0.49]]}}, "density": {"method": "It's an input.", "g_per_cm3": 1.72}, "pressure": {"method": "The static pressure at that density, in r²SCAN+rVV10 by our DFT code.", "known_error": "It was within 1.5 GPa of VASP's in 19 films. It depends on the quench, and isn't a prediction of a deposited film's stress.", "gpa": -0.2}, "thermal_conductivity": {"method": "Calculated by the harmonic theory of Allen and Feldman, in r²SCAN+rVV10 without spin, by our plane-wave PAW DFT code. That relaxed the cell's atoms again at its volume, to 0.003 eV/Å, and found its force constants by perturbation theory, at 500 eV and the k-point (¼, ¼, ¼). They were interpolated to 4×4×4 wavevectors. The long-ranged forces of the Born charges are left out in this cell, where the filled and empty levels at that k-point, which may be a defect's, lie within 0.5 eV, and the levels there are smeared by 0.05 eV. A mode's diffusivity sums its couplings to the others by the heat flux, and we gave that sum's delta function a Gaussian's standard deviation of 2.4 meV, which is four spacings of the lower half of the modes. The modes have Bose–Einstein statistics, and the structure is frozen at every temperature. Anharmonicity, the long free paths of sound waves, any electrons' heat and a film's interfaces are left out.", "known_error": "It failed its check, and can read far too low. For 17 films of silicon nitride, silicon and carbon at room temperature, it gave a median 0.7 of the measured value, and 0.4 to 1.0 for eight in ten. It told them apart no better than one constant does. Hydrogenated silicon came out at a third of the measured value, and a bulk diamond-like carbon at under a tenth. Three carbon films read 0.8 to 1.5 at room temperature, and 0.4 to 0.9 at 100 K.", "at_300_k_w_per_m_k": 1.08, "along_x_y_and_z_at_300_k_w_per_m_k": [0.593, 1.71, 0.941], "by_temperature_w_per_m_k": {"100 K": 0.411, "150 K": 0.634, "200 K": 0.816, "250 K": 0.963, "300 K": 1.08, "400 K": 1.26, "500 K": 1.37, "600 K": 1.45}}, "notes_on_the_results": {"remarks": ["1 of the 6 melts ended with crystallites or stacked layers, and is left out."]}, "run_times": ["r²SCAN+rVV10 relaxation, perturbation theory and Allen–Feldman sums in our DFT code (142 atoms): 725 s on 16 vCPUs (AMD EPYC)."]}